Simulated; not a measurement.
{"formula": "Ca2Ge", "space_group": "Fm-3m", "property": "elastic stiffness", "method": {"name": "r²SCAN, from the stresses under strains of about 1% with the atoms relaxed, at 0 K", "program": "dft", "known_error": "In our tests of r²SCAN on semiconductors and insulators without moments, the bulk modulus was typically 6% from the measured one (167 crystals), and the shear modulus 4%, mostly too high (57)."}, "notes": ["The constants are the independent ones, in Voigt's notation.", "The first three moduli are a polycrystal's, as Hill's means of Reuss's and Voigt's bounds, and they give the sound speeds and the Debye temperature. The hydrostatic bulk modulus is a single crystal's, in the limit of zero pressure. The minimum conductivity is Cahill's estimate of what vibrations alone would carry in the same solid fully disordered, at high temperature, and isn't the crystal's.", "An elastically stable crystal can still have unstable vibrations."], "values": {"bulk_modulus_GPa": 38.2, "shear_modulus_GPa": 27.0, "young_modulus_GPa": 65.5, "poisson_ratio": 0.21, "elastically_stable": true, "elastic_constants_GPa": {"C11": 87.6, "C12": 13.5, "C44": 21.8}, "density_g_per_cm3": 2.75, "hydrostatic_bulk_modulus_GPa": 38.2, "bulk_modulus_bounds_GPa": [38.2, 38.2], "shear_modulus_bounds_GPa": [26.1, 27.9], "universal_anisotropy_index": 0.35, "bulk_over_shear_modulus": 1.41, "young_moduli_along_x_y_z_GPa": [84.0, 84.0, 84.0], "linear_compressibilities_along_x_y_z_per_TPa": [8.73, 8.73, 8.73], "longitudinal_sound_speed_km_per_s": 5.19, "transverse_sound_speed_km_per_s": 3.13, "mean_sound_speed_km_per_s": 3.46, "debye_temperature_K": 329, "minimum_lattice_thermal_conductivity_W_per_m_K": 0.65}, "structure": {"cell": {"a": 7.172}, "sites": [["Ca", "8c", 0.25, 0.25, 0.25], ["Ge", "4a", 0, 0, 0]], "relaxed_in": "r²SCAN", "starting_structure": "a calculated one from the Materials Project"}, "ground_state": {"method": "r²SCAN", "program": "dft", "energy_above_hull_meV_per_atom": 0, "magnetic_order": "none"}, "notes_on_the_results": {"notes": ["The remaining notes are on the crystal's structure and ground state.", "At its size, the gap in r²SCAN is typically 20 to 40% too narrow, by our tests, and can be under half the real one."]}, "run_times": {"this_property": ["r²SCAN relaxation in a fixed cell for the elastic constants, 2 runs (3 atoms, 8×8×8 k-mesh, 3 steps): 11 s each on 4 vCPUs (AMD EPYC)."]}}